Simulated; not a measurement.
{"title": "Electromigration: the electrons' wind on dissolved V as it jumps into a vacancy of Ag", "method": "Plane-wave PAW DFT, at 570 eV with a Fermi–Dirac smearing of 0.1 eV and no spin–orbit coupling, in a cell of 64 sites at the cold lattice. r²SCAN relaxed this named jump's ends, from shaken starts, and its path, by a nudged elastic band of five images, and searched its start and top for lower electronic states. Other routes through the crystal weren't searched here. On a spline through that band, and with no further relaxation, 19 images (half of them by symmetry) gave self-consistent Hamiltonians on 5×5×5 k-points, which the program projected on s, p and d orbitals on 2×2×2. The highest energy is that of a parabola through the top three. The wind is from our own script, and not from that program. It sets each Hamiltonian into the infinite crystal, solves for the scattered waves at the Fermi level (broadened by 0.06 eV) to all orders, fills them as a current would with one relaxation time for all, in both spins, and sums their work on the atom and its yielding neighbours. Between images it interpolates the Hamiltonians by a cubic, and takes more points of that wherever the force peaks. PBEsol and RPBE take the same path, scaled to each one's own volume of the crystal, and start from the same spin state. In r²SCAN we ran the images again and followed the atom's d shell. A search for lower states, which alone had fewer k-points, gave a further start at the first image and the middle one. Wherever an orbital's filling changed by over 0.2 between two images, or the shell's moment by over 0.5 μB, each one's state started a run at the other, and images were added between them unless both states lasted. The lowest state found is taken at each place, to within 2 meV. Each state has its own cubic, and a switch runs along a straight line between two Hamiltonians. This is a jump in the bulk, whereas atoms in a thin line mostly move along its boundaries and faces.", "our tests": "From cells of 64 sites to ones of 108 or 125, r²SCAN's K changed by 1 to 11% for the own atoms of Al, Cu and Mo, by 9 µΩ·cm (over half of a value near zero) for Rh's, and by 40% for Ni in NiAl. From about 100 sites to twice as many, it changed by 7% for that jump and by 4% for one of Al in CuAl2. Twice as many images changed it by 2% or less for Mn in Cu and Nb in Al3Nb, by 3 and 12 µΩ·cm (17% and nearly all, of values near zero) for Ir in IrAl and Rh in RhSi, and by 6 to 48% for Co in Cu, Rh, Ir, W and Co2Si, whose electronic state seems to switch on the way. A band of 11 images changed it by at most 5% in five crooked jumps, and twice the broadening raised Mo's by 11%. On unrelaxed jumps in PBEsol, a rough second route through the program's own linear response gave the force at the top within about 15% in Cu and Al and 35% in Mo. The single relaxation time is untested, and matters most where electrons and holes nearly cancel.", "lab check": "This method missed its lab check. Against 14 firmly measured effective charges times resistivities, nearly all in noble or simple metals, the main method had the wrong sign in 1 (sodium, whose cold cell distorted), and erred by a factor of 1.7 on average, with a wrong sign counted as tenfold. Against 14 less certain ones it had the wrong sign in 4, and the factor was 3.3. In transition metals its sign was wrong in 3 of 4. Most measurements include the direct force, and laboratories differ severalfold. We found none for Ru, Mo, Rh, Ir, W or a compound.", "host": {"formula": "Ag", "structure": "fcc", "space group": "Fm-3m (225)", "a, b and c in r²SCAN, Å": [4.105, 4.105, 4.105]}, "jump": {"sites": "from the Ag site to another", "length, Å": 2.9, "in units of a, b and c": [0.0, 0.5, 0.5]}, "result": {"about": "K is the current's work over the whole jump, divided by the jump's length, the charge e and the current density. It's negative where the atom is pushed along the electrons' flow, towards the anode, and K over the metal's resistivity is the wind's part of this jump's effective charge Z*. The field's direct force isn't in it. An element's measured Z* combines all the jumps that carry it through the crystal, and a solute's also has the flow of vacancies around it.", "the wind's coefficient K, in µΩ·cm, for a current along the jump": {"r²SCAN": -357, "PBEsol": -527, "RPBE": -529}, "K with the Fermi level 0.05 eV lower and higher, in r²SCAN": [-349, -365], "direction": "As calculated, with the current along the jump, the wind pushes it along the electrons' flow in each method, and their range is 37% of their mean. This record's doubts may reach the sign too.", "the size of its mean force at 10 MA/cm², in r²SCAN, eV/µm": 0.36, "the highest energy over the start, with no current, eV": {"r²SCAN": 0.59, "PBEsol": 0.74, "RPBE": 0.63}, "rates": {"about": "The common logarithm of (kT/h) exp(−E/kT), per second, for this jump once the vacancy is there, with the highest energy as E. The prefactor is assumed, so it may be a power of ten or two off. In our tests, larger cells changed such barriers by up to 7%, or by up to about 2.5 powers of ten at 105 °C.", "105 °C": {"r²SCAN": 5.0, "PBEsol": 3.0, "RPBE": 4.5}, "400 °C": {"r²SCAN": 8.7, "PBEsol": 7.6, "RPBE": 8.4}}}, "along the path, in r²SCAN": {"the atom's progress along the jump at each image, Å": [0.01, 0.12, 0.24, 0.38, 0.54, 0.71, 0.9, 1.09, 1.27, 1.45, 1.63, 1.82, 2.0, 2.19, 2.36, 2.52, 2.66, 2.78, 2.89], "energy at each image, eV": [0.0, 0.0, 0.03, 0.1, 0.2, 0.32, 0.44, 0.52, 0.57, 0.59, 0.57, 0.52, 0.44, 0.32, 0.2, 0.1, 0.03, 0.0, 0.0], "K in each stretch between images, µΩ·cm": [-461, -455, -492, -378, -343, -313, -314, -295, -288, -287, -295, -315, -312, -344, -378, -492, -455, -461], "its nearest atoms in r²SCAN, Å": {"at the start": ["4 Ag at 2.83", "2 Ag at 2.86", "4 Ag at 2.87", "1 Ag at 2.88"], "at the top": ["4 Ag at 2.65", "1 Ag at 3.05", "3 Ag at 3.06"]}, "its moment at each image, μB": [2.9, 2.9, 2.9, 2.9, 2.9, 2.9, 2.9, 2.9, 2.9, 2.9, 2.9, 2.9, 2.9, 2.9, 2.9, 2.9, 2.9, 2.9, 2.9], "the whole defect's resistivity, µΩ·cm per at.%": {"by our script, with Ziman's formula, along the jump": {"at the start": 8.12, "at the middle image": 5.17}, "at the start, as a mean over directions": {"by that formula": 8.27, "by the program's own solver, in r²SCAN": 8.05}}}, "the states of the atom's d shell": {"our tests": "Our tests above were made without following the states. With that, about 30% more images changed r²SCAN's K by at most 2 µΩ·cm (4%) for Co in Cu, Rh, Ir and W. A state that no start or search reaches would still be missed.", "r²SCAN": {"self-consistent runs": 21, "switches in the path's first half": [{"the atom's progress, Å": 0.31, "made": "where the two states' energies cross or tie", "largest change in one orbital's filling (or 0.4 of that in the moment, if more)": 0.4, "its share of K, with its mirror image's, µΩ·cm": -6}, {"the atom's progress, Å": 0.92, "made": "where the two states' energies cross or tie", "largest change in one orbital's filling (or 0.4 of that in the moment, if more)": 0.59, "its share of K, with its mirror image's, µΩ·cm": 0}]}}, "doubts": ["Some of these results are doubtful; see the notes after them."], "series": ["The electrons' wind on dissolved V in conductors for wiring", "The electrons' wind on atoms that jump 2.90 Å into a vacancy of Ag"], "structures, in r²SCAN": {"crystal": {"primitive vectors, Å": [[0.0, 2.0523, 2.0523], [2.0523, 0.0, 2.0523], [2.0523, 2.0523, 0.0]], "atoms, Å": ["Ag 0 0 0"], "supercell, in primitive vectors": [[4, 0, 0], [0, 4, 0], [0, 0, 4]]}, "the jump's two sites, Å": [[0.0, 0.0, 0.0], [0.0, 2.0523, 2.0523]], "the atom and its nearest at the start, from its first site": ["V -0.003 0.004 0.007", "Ag -1.978 2.026 0.04", "Ag -1.98 0.037 2.029", "Ag 1.978 2.025 0.041", "Ag 1.979 0.037 2.029", "Ag 0 -2.015 2.032", "Ag -0.001 2.028 -2.015", "Ag -2.023 -2.03 -0.002", "Ag 2.021 -2.026 -0.001", "Ag -2.022 -0.002 -2.031", "Ag 2.023 0 -2.03", "Ag 0.001 -2.03 -2.033", "Ag 0.001 0.031 4.087", "Ag 0.002 4.085 0.031", "Ag -4.091 0.003 0.003", "Ag 4.092 0.007 0.006", "Ag -0.003 -4.109 0.004", "Ag -0.001 0.004 -4.11"], "the atom and its nearest at the top, from its first site": ["V 0 1.026 1.026", "Ag 2.204 -0.011 2.064", "Ag -2.204 2.063 -0.012", "Ag 2.206 2.061 -0.01", "Ag -2.206 -0.009 2.062", "Ag -0.005 -1.886 1.95", "Ag 0.005 3.938 0.102", "Ag -0.001 0.099 3.944", "Ag 0.002 1.954 -1.891", "Ag -2.036 2.047 4.04", "Ag 2.036 0.005 -1.988", "Ag -2.036 4.042 2.046", "Ag 2.036 -1.99 0.006", "Ag -2.038 -1.99 0.004", "Ag 2.038 4.042 2.048", "Ag -2.038 0.007 -1.993", "Ag 2.038 2.046 4.045", "Ag 0.001 4.064 4.065", "Ag -0.001 -2.011 -2.013"]}, "notes_on_the_results": {"doubts": ["The band itself, on fewer k-points, had its top at 0.76 eV.", "In r²SCAN the atom's d shell abruptly changes its filling, so K is rough. The straight line between two Hamiltonians is an assumption, and these runs can't say whether a real atom has such states. ", "The functionals differ widely here. A magnetic defect's scattering depends on how near each puts its spin-split levels to the Fermi level, so the first one's value is no surer than the others'.", "The search found moments, which the wind's runs have, but the path was relaxed without them."]}, "run_times": ["r²SCAN relaxation of the perfect crystal (1 atoms): 7 s on 8 vCPUs (AMD EPYC).", "r²SCAN relaxations and nudged elastic band in the DFT code (63 atoms): 2,351 s on 16 vCPUs (AMD EPYC 9R45).", "r²SCAN single points along a jump, with their models in local orbitals, in the DFT code (63 atoms): 4,107 s on 16 vCPUs (AMD EPYC).", "r²SCAN single points along a jump, with their models in local orbitals, in the DFT code (63 atoms): 895 s on one H100.", "PBEsol stresses of the perfect crystal, for its volume, in the DFT code (1 atoms): 8 s on 8 vCPUs (AMD EPYC).", "PBEsol single points along a jump, with their models in local orbitals, in the DFT code (63 atoms): 3,525 s on 16 vCPUs (Intel Xeon).", "RPBE stresses of the perfect crystal, for its volume, in the DFT code (1 atoms): 8 s on 8 vCPUs (AMD EPYC).", "RPBE single points along a jump, with their models in local orbitals, in the DFT code (63 atoms): 2,965 s on 16 vCPUs (AMD EPYC).", "r²SCAN residual resistivity in the DFT code (63 atoms): 620 s on 16 vCPUs (Intel Xeon 6975P-C)."]}